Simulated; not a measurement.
{"formula": "La6P3OS2", "space_group": "C2/m", "property": "optical response and colour of a metal", "method": {"name": "r²SCAN+rVV10", "program": "dft", "known_error": "In our tests on 21 metals, its reflectance near 633 nm missed the measured one by 4 percentage points in the median, but by 19 to 28 in copper, TiN and AuAl₂, and in an earlier test by 38 in VN."}, "notes": ["The spectrum is that of independent particles, without local fields or spin–orbit coupling. The free electrons' damping isn't calculated, but taken as 0.1 eV. The transitions between bands are smeared by 0.1 eV, and their lifetimes, which would smooth peaks and dips, are left out.", "A reflectance is a flat surface's at normal incidence, and the colour is that of its mirror reflection in daylight. They and ε are means over polarisations. The film is free-standing and has that mean ε, and the sunlight is AM1.5G. The sphere is far smaller than the wavelength, and a value for a range is a mean over photon energy. The dip is the lowest clear local minimum from 390 to 750 nm, and its place is only rough.", "r²SCAN+rVV10 misplaces the f levels of La, so the transitions from or to them are unreliable.", "The lowest plasmon is taken as the first energy at which ε₁ rises through zero with an ε₂ under 2, or under 5 if that zero is sharp. The strongest peak of energy loss can lie far higher."], "structure": {"cell": {"a": 17.93, "b": 4.153, "c": 8.245, "beta": 102.53}, "sites": [["La", "4i", 0.1579, 0, 0.5766], ["La", "4i", 0.1659, 0, 0.0868], ["La", "4i", 0.4979, 0, 0.7323], ["P", "2a", 0, 0, 0], ["P", "4i", 0.331, 0, 0.6638], ["O", "2c", 0, 0, 0.5], ["S", "4i", 0.3352, 0, 0.1678]], "relaxed_in": "r²SCAN+rVV10", "starting_structure": "a calculated one from the Alexandria database"}, "values": {"unscreened_plasma_energy_of_free_electrons_eV": 3.68, "least_unscreened_plasma_energy_over_polarisations_eV": 3.36, "polarisation_of_plasmon_and_onset": "in the direction in which the crystal conducts best", "lowest_plasmon_eV": 1.59, "interband_onset_eV": null, "width_of_clear_window_above_plasmon_eV": 0.48, "reflectance_percent": {"450 nm": 27, "550 nm": 23, "633 nm": 13, "650 nm": 11}, "permittivity_at_633_nm": {"ε1": 4.5, "ε2": 1.0}, "dip_in_reflectance": {"wavelength_nm": 730, "reflectance_percent": 4}, "interband_ε2": {"0.5 eV": 23, "0.75 eV": 5.5, "1 eV": 2.1, "1.25 eV": 1.2, "1.5 eV": 0.8, "2 eV": 1.0, "3 eV": 5.7, "5 eV": 7.1}, "colour_CIELAB": {"L*": 54, "a*": -9, "b*": -9, "C*": 13}, "sunlight_absorbed_by_an_opaque_piece_percent": 56, "daylight_through_a_10_nm_film_percent": 70, "width_of_hyperbolic_range_eV": 0.0, "absorption_of_a_small_sphere_in_water_um2_per_um3": {"400 to 700 nm": 9.6, "700 to 1350 nm": 25}, "mean_interband_ε2_from_800_to_2500_nm": 4.4}, "ground_state": {"method": "r²SCAN+rVV10", "program": "dft", "energy_above_hull_meV_per_atom": 80, "magnetic_order": "none"}, "notes_on_the_results": {"notes": ["The free electrons' plasma energy is 3.68 eV (4.0 at 24° from a, 3.7 at 37° from c and 3.4 along b). The plasmon is given for light polarised in the direction in which the crystal conducts best. With the transitions between bands, the lowest plasmon lies at 1.59 eV, where that polarisation's ε₁ rises through zero and ε₂, with the free electrons' part, is 1.0.", "Up to 8 eV, the mean ε₂ of the transitions between bands has local peaks of 5.8 at 2.9 eV and 7.9 at 4.5 eV. For light polarised in the direction in which the crystal conducts best, the ε₂ of the transitions between bands is already over 1 at 0.3 eV, the lowest energy that is looked at, so no onset is given. But it falls under 1 higher up. Counting only energies below 5 eV, it stays there longest from 1.16 eV, and that stretch ends at 2.07 eV. It stays under 1 from the plasmon up to 2.07 eV, which is a clear window of 0.48 eV.", "At 633 nm, depending on the polarisation, the reflectance runs from 12 to 15%, a contrast of 3 points.", "Between 0.5 and 5 eV, a small sphere of it in water absorbs with its most prominent peak at 1.37 eV, where its cross-section for each volume is 97 μm² per μm³ and ε is −3.5 + 1.3i for the polarisation that absorbs most. The sphere's plasmon needs ε₁ near −3.5 and a small ε₂.", "From 7.14 eV to 7.66 eV, ε₁ is negative for one polarisation and positive for another. But to count as hyperbolic it has to be larger in size than ε₂ in both, and no such range is 0.05 eV wide. Within that stretch it comes nearest at 7.54 eV, where ε is −1.3 + 6.7i at 48° from a and 1.4 + 7.6i at 35° from c."]}, "run_times": {"this_property": ["r²SCAN+rVV10 single point with independent-particle optics (12 atoms, 240 k-points, 120-point k-mesh for the optics, 205 bands, k·p interpolation between the k-points): 71 s on 16 vCPUs (Intel Xeon)."]}}